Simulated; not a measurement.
{"formula": "Ag3AuTe2", "space_group": "I4_132", "property": "orbital make-up of the electronic states", "method": {"name": "r²SCAN, with Löwdin's projections of the states", "program": "our DFT code", "known_error": "In our tests on 61 crystals, our DFT code and VASP agreed within 0.05 eV on a centre and 1 point on a share nine times in ten, but another choice of orbitals often changes a share by 10 to 60% of itself, and typically moves a centre by 0.1 eV, or by 0.3 for an early metal's d and 0.7 for a metal's p."}, "notes": ["Our DFT code projects the states on free atoms' orbitals, made orthogonal by Löwdin's method, and our own script averages over energy, so counts and shares are approximate.", "A shell's centre is the mean energy of the middle 80% of its filled states, over all its element's atoms, and its marks are the means around their 10% and 90% points. Its count includes its share of the bonds, so a formally empty shell has one too.", "Energies are from the valence-band top, and states are counted down to −12 eV, or −17 for Te 5s and Te 5p. A shell may have gaps between its marks, so its centre is a mean and needn't be a level. Weight in a distant band can pull a mark far out, and the centre too.", "The shares of the highest filled and the lowest empty state are means over any states that are degenerate with them. Those within 0.3 eV can differ, since a flatter band nearby can outweigh that state.", "These states are calculated without spin–orbit coupling, which would split Au 5d and Te 5p, and could mix or swap the make-up of the band edges.", "The remaining notes are on the crystal's structure and ground state.", "The ground state's band edges weren't searched for again with spin–orbit coupling, so its gap with that may be too wide. The ground state's two gaps alone don't show whether spin–orbit coupling has inverted the bands.", "r²SCAN puts Cu's and Ag's filled d levels too high, so such a compound's gap is typically 0.6 to 1.1 eV too narrow, and can close."], "caution": "Some of these results are doubtful; see the notes after them.", "structure": {"cell": {"a": 10.468}, "sites": [["Ag", "24f", 0.3569, 0, 0.25], ["Au", "8a", 0.125, 0.125, 0.125], ["Te", "16e", 0.2705, 0.2705, 0.2705]], "relaxed_in": "r²SCAN", "starting_structure": "a measured one from the Crystallography Open Database"}, "values": {"filled_shells": {"Ag 4d": {"electrons_per_atom": 9.9, "centre_eV": -4.18, "lower_mark_eV": -5.2, "upper_mark_eV": -2.9}, "Au 5d": {"electrons_per_atom": 9.7, "centre_eV": -4.11, "lower_mark_eV": -5.5, "upper_mark_eV": -2.6}, "Te 5s": {"electrons_per_atom": 1.9, "centre_eV": -11.44, "lower_mark_eV": -12.0, "upper_mark_eV": -6.5}, "Te 5p": {"electrons_per_atom": 4.7, "centre_eV": -2.97, "lower_mark_eV": -5.7, "upper_mark_eV": -0.6}}, "shares_within_0.3_eV_of_the_valence_band_top_percent": {"Te 5p": 68, "Ag 4d": 19, "Au 5d": 5, "Te 5s": 1, "the rest": 8}, "shares_within_0.3_eV_of_the_conduction_band_bottom_percent": {"Te 5p": 13, "Ag 4d": 5, "Te 5s": 1, "Au 5d": 1, "the rest": 80}, "shares_of_the_highest_filled_state_percent": {"Te 5p": 70, "Ag 4d": 18, "Au 5d": 5, "the rest": 7}, "shares_of_the_lowest_empty_state_percent": {"Te 5p": 16, "Ag 4d": 5, "Au 5d": 1, "the rest": 78}}, "ground_state": {"method": "r²SCAN", "program": "our DFT code", "energy_above_hull_meV_per_atom": 1, "magnetic_order": "none"}, "notes_on_the_results": {"notes": ["The rest of the states lies in shells that aren't named, such as most elements' outer s, or in no orbital, as between the atoms. At the conduction-band bottom it is so large that the named shells are a poor description. Most metals' empty p shells aren't projected on, so their neighbours' counts and shares take in part of that weight.", "The remaining notes are on the crystal's structure and ground state.", "Learned potentials relaxed some other structures of this formula and put them higher, and DFT didn't calculate them, so one may still be lower."]}, "run_times": {"this_property": ["Our DFT code, r²SCAN single point with density of states (24 atoms, 4×4×4 k-mesh, 8×8×8 k-mesh for the density of states): 75 s on 16 vCPUs (AMD EPYC)."]}}